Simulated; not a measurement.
{"formula": "V3O5F", "space_group": "P-1", "property": "Bader charges", "method": {"name": "r²SCAN+U (U = 1 eV on V), with Bader's analysis of the density", "program": "our DFT code", "known_error": "In our tests on over 100 crystals, our DFT code's and VASP's mean charges of an element differed by 0.01 e in the median, and by about 0.3 e at most, in perchlorates, where our DFT code's match a calculation with all the electrons."}, "notes": ["Sites are numbered by element in the order of the structure's list, and are given only where an element's atoms differ by 0.05 e or more.", "A Bader charge is not an oxidation state: in a salt it's usually smaller, and in an alloy it also counts how the atoms share the space.", "Our own script averages the atoms' charges, and gives any maximum of the density on a bond between two like atoms of a non-metal or metalloid to those atoms.", "The remaining notes are on the crystal's structure and ground state.", "In our tests on oxides, the gap in r²SCAN with a U missed measured ones by 0.5 eV on average, and was about as often too wide as too narrow.", "r²SCAN+U can choose the wrong magnetic order, or give one to a crystal that really has none."], "caution": "The crystal's structure or ground state is in some doubt; see the notes after the results.", "structure": {"cell": {"a": 5.443, "b": 5.449, "c": 6.925, "alpha": 73.6, "beta": 73.73, "gamma": 73.56}, "sites": [["V", "1a", 0, 0, 0], ["V", "1b", 0, 0, 0.5], ["V", "2i", 0.2969, 0.3705, 0.1642], ["V", "2i", 0.3426, 0.3446, 0.6497], ["O", "2i", 0.03, 0.6384, 0.172], ["O", "2i", 0.1096, 0.1078, 0.1987], ["O", "2i", 0.2383, 0.2321, 0.4714], ["O", "2i", 0.3043, 0.6919, 0.501], ["O", "2i", 0.4296, 0.4247, 0.8739], ["F", "2i", 0.3718, 0.9595, 0.8264]], "relaxed_in": "r²SCAN+U (U = 1 eV on V)", "starting_structure": "a calculated one from the Materials Project"}, "values": {"mean_charges_e": {"V": 2.16, "O": -1.14, "F": -0.77}, "charges_of_unlike_sites_e": {"V1": 2.05, "V2": 2.08, "V3": 2.21, "V4": 2.21}, "mean_basin_volumes_Å3": {"V": 7.3, "O": 11.8, "F": 11.2}}, "ground_state": {"method": "r²SCAN+U", "program": "our DFT code", "energy_above_hull_meV_per_atom": 11, "magnetic_order": "ferromagnetic"}, "notes_on_the_results": {"notes": ["The remaining notes are on the crystal's structure and ground state.", "The crystal lies 11 meV per atom above another structure of this formula, one from the Materials Project in space group Pmn2_1."]}, "run_times": {"this_property": ["Our DFT code, r²SCAN+U single point with Bader charges (18 atoms, 240 k-points, spin-polarised): 1.8 min on 16 vCPUs (Intel Xeon)."]}}